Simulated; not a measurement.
{"formula": "AgMo2SbO8", "space_group": "I-4", "property": "spin–orbit splittings at the band edges", "method": {"name": "r²SCAN with spin–orbit coupling", "program": "dft", "known_error": "In our tests on 11 semiconductors with no atom heavier than tellurium, r²SCAN's split-off energies were typically 5% under the measured ones (in Carrier and Wei, arXiv:cond-mat/0403409), while its gaps are usually too narrow, and its spin splittings have had only one test against measurement (Sakano et al., arXiv:1205.3005)."}, "notes": ["The bands, and so the gap, were made self-consistent with spin–orbit coupling, with no atom moved.", "Coordinates of k are in the reciprocal axes of the conventional cell.", "The remaining notes are on the crystal's structure and ground state.", "r²SCAN puts Cu's and Ag's filled d levels too high, so such a compound's gap is typically 0.8 to 1.5 eV too narrow, and can close."], "values": {"r²SCAN_gap_without_the_coupling_eV": 2.08, "r²SCAN_gap_with_the_coupling_eV": 1.98, "valence_top_at": "near k = (0.17, 0.12, 0.96)", "conduction_bottom_at": "near k = (0.47, 0.01, 0.02)", "valence_spin_splitting_meV": 100, "conduction_spin_splitting_meV": 42}, "structure": {"cell": {"a": 5.225, "c": 11.365}, "sites": [["Ag", "2a", 0, 0, 0], ["Mo", "2b", 0, 0, 0.5], ["Mo", "2c", 0, 0.5, 0.25], ["Sb", "2d", 0, 0.5, 0.75], ["O", "8g", 0.1454, 0.2414, 0.5887], ["O", "8g", 0.1626, 0.7421, 0.1685]], "relaxed_in": "r²SCAN", "starting_structure": "a calculated one from the Open Quantum Materials Database"}, "ground_state": {"method": "r²SCAN", "program": "dft", "energy_above_hull_meV_per_atom": 71, "magnetic_order": "none"}, "notes_on_the_results": {"notes": ["Without the coupling, neither edge is a threefold level that lies clear of the other bands, so no split-off energy is given.", "Spins at the valence edge: the band's two branches lie 103 meV apart. The edge is a valley away from the k-points at which time reversal makes them meet, so it has no linear coefficient. Of such points the band comes nearest to the edge at the zone-boundary point k = (0, 0, 1), 23 meV lower, near which its branches part by 2αk, with α of 0.18 eV Å across [0 0 1] and next to nothing along it.", "Spins at the conduction edge: the band's two branches lie 42 meV apart. The edge is a valley away from the k-points at which time reversal makes them meet, so it has no linear coefficient. Of such points the band comes nearest to the edge at the zone-boundary point k = (0.5, 0, 0.5), 29 meV higher, near which its branches part by 2αk, with α of 0.13 eV Å roughly across [1 −3 −1] and next to nothing along it."]}, "run_times": {"this_property": ["r²SCAN+SOC single point with band energies (12 atoms, 75 k-points, with a search for the band edges over many further k-points): 25 s on 16 vCPUs (AMD EPYC)."]}}